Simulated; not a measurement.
{"material": "amorphous SiO₂/largely crystalline HfO₂ with an oxide layer of 50% Sr and 50% Ta", "family": "dipole layers between amorphous silica and largely crystalline hafnia", "design": {"dopant": "Ta", "codopant": "Sr", "share": 50}, "added_cations_1e14_per_cm2": {"Sr": 3.63, "Ta": 3.63}, "method": "Learned potentials made this structure. NEP89 quenched the two films, and PET-MAD relaxed them, and then, with every mass set to 25 u, melted the middle of the stack at 5000 K, held it at 3200 K for 4.5 ps, cooled it to 1400 K in 9 ps and then to 100 K, and relaxed it. r²SCAN at 500 eV (PAW, Γ point, dipole correction) then relaxed it for up to 12 steps, towards 0.12 eV/Å. Atoms tagged 0 stayed where the potentials put them, and those tagged 2 moved as one body. The undoped stacks' and crystalline oxides' values were calculated beforehand in the DFT code, with the same PAW files. A threshold shift is the vacuum step of a blank, which is the same stack with a layer of HfO₂, less this stack's.", "check_against_measurements": "This method missed its check: for six elements, differences between mean shifts were 0.32 V off, where 0.25 was allowed and predicting no change gives 0.44. That supports a large change's direction, and not its size. The other quantities are unchecked. Measured with Sr alone, in other stacks: the most negative of five caps of unknown dose (Kirsch et al., Applied Physics Letters, 2008), whose shifts were 0.25 to 0.6 V in size (Sivasubramani et al., VLSI Symposium 2007).", "limits": "There is no silicon channel, gate metal or fixed charge, and the layer was put at the interface by hand. The potentials have no explicit long-range electrostatics. PET-MAD's energies favour large dipoles more than r²SCAN's do, so it probably exaggerates differences between layers. The slab's free faces can set its gap. The melt's height is fixed by an assumed volume for each oxide, which the added thickness mostly repeats.", "note": "This is one small glass. Its step scatters from glass to glass by 0.6 to 1.2 V, depending on the layer, so only the mean of many is a prediction. A state's shares are as the DFT code divides it among the atoms, and another division would give other shares.", "zero_of_the_shifts": "The blank only adds HfO₂ to HfO₂, which should shift nothing, yet its vacuum step lies 0.26 ± 0.05 V from that of the stack with no layer, for an unknown cause. So the zero of these shifts is unsure by about that much, and those from the blank were mostly more negative than the measured ones.", "threshold_shift_of_all_cells_V": {"mean": -0.627, "standard_error": 0.074, "cells": 128, "mean_from_the_stack_with_no_layer": -0.362}, "r2SCAN": {"vacuum_step_hafnia_less_silica_eV": -1.491, "slab_gap_eV": 4.171, "highest_filled_state_shares": {"O": 0.96, "Si": 0.02, "Hf": 0.0, "Ta": 0.01, "Sr": 0.01}, "lowest_empty_state_shares": {"O": 0.39, "Si": 0.0, "Hf": 0.57, "Ta": 0.04, "Sr": 0.0}, "threshold_shift_V": -0.338, "largest_force_left_eV_per_angstrom": 0.038, "dopants": {"Sr": {"effective_coordination_number": 5.26, "oxygen_bond_angstrom": 2.527, "share_of_its_oxygens_on_Si": 0.21, "share_of_its_oxygens_on_Hf": 0.63}, "Ta": {"effective_coordination_number": 4.99, "oxygen_bond_angstrom": 1.946, "share_of_its_oxygens_on_Si": 0.11, "share_of_its_oxygens_on_Hf": 0.68}}, "Si_O_Si_bridges": 47, "oxygens_on_one_Si": 3, "O_O_bonds": 0}, "structure_from_the_learned_potentials": {"cell_angstrom": [10.5, 10.5, 29.0], "elements": "O O Si O O Si O O O O Si Si O Si O O Si Si Si O Si O O O Si Si O O O O Si Si O O O O Si O O O O O Si O Si Si O Si O O O O Si O O O O O O O O Si O Si Si Si O O Si O O O O O Hf O O O O O O Hf Hf Hf Hf O Hf Hf O O O O O O O Hf O Hf O O O O O O Hf O Hf Hf O O Hf O Hf O O O O O Hf Hf Hf O O Hf O O O Hf O O O Hf Hf O O Hf O O O O Hf Hf O O Ta O O O O O O O O Sr O Sr O O Ta Sr Sr Ta O Ta O O", "tags": "1001110011011110011100101001010001101000000101000011000101100111111101012112212121111221111122222121122112221122212211111111222211122122121122221111111111111111111111", "positions_angstrom": [[9.118, 6.739, 11.145], [4.109, 6.675, 7.141], [1.584, 4.051, 7.664], [9.17, 9.347, 11.842], [6.923, 5.525, 10.893], [1.612, 4.021, 10.807], [2.352, 7.379, 5.388], [8.678, 5.124, 7.281], [3.352, 2.057, 9.67], [8.808, 3.414, 9.379], [1.629, 8.667, 6.108], [8.2, 5.584, 11.81], [3.026, 7.205, 12.316], [1.76, 8.767, 9.298], [6.725, 10.445, 11.882], [1.655, 8.47, 7.734], [7.398, 9.168, 8.197], [1.668, 6.431, 12.673], [8.133, 10.367, 11.099], [2.951, 3.555, 11.616], [3.836, 0.393, 5.966], [2.869, 3.189, 7.196], [5.217, 8.394, 11.281], [0.127, 3.354, 7.5], [3.977, 7.425, 11.017], [7.943, 5.652, 5.917], [7.91, 9.407, 5.097], [0.441, 8.4, 10.159], [6.96, 10.434, 7.277], [4.698, 10.39, 10.008], [5.672, 6.67, 7.561], [6.789, 10.482, 5.656], [5.194, 10.15, 5.416], [2.111, 10.346, 9.383], [0.48, 7.561, 12.732], [5.534, 3.272, 6.322], [10.049, 8.028, 11.465], [0.074, 8.82, 5.62], [6.182, 8.06, 8.256], [6.534, 6.389, 6.229], [7.602, 4.289, 5.045], [2.514, 9.981, 5.714], [3.943, 3.288, 5.967], [4.354, 9.753, 13.038], [9.007, 8.393, 5.823], [5.133, 10.108, 11.589], [3.984, 0.674, 7.571], [2.973, 6.073, 6.135], [8.116, 2.613, 6.948], [3.692, 1.853, 5.212], [1.131, 5.383, 11.541], [1.784, 4.363, 9.248], [9.042, 3.619, 7.796], [3.614, 4.779, 5.312], [7.008, 1.477, 5.012], [4.387, 5.933, 10.577], [8.846, 6.849, 5.27], [3.016, 7.94, 9.831], [8.876, 4.059, 11.894], [8.65, 8.45, 7.421], [5.913, 5.393, 8.529], [3.541, 0.566, 9.114], [8.755, 1.393, 11.093], [9.328, 2.885, 10.818], [4.124, 2.604, 10.975], [5.636, 5.067, 10.087], [7.912, 5.899, 13.362], [5.364, 3.519, 10.44], [7.038, 2.917, 5.782], [7.876, 9.755, 9.616], [1.665, 5.462, 6.886], [4.667, 1.466, 11.974], [0.443, 6.005, 23.982], [3.91, 3.993, 18.205], [2.656, 4.091, 19.822], [8.084, 7.746, 21.973], [5.363, 0.751, 22.168], [1.63, 1.271, 18.053], [8.128, 2.494, 23.928], [4.061, 9.438, 20.313], [0.438, 2.505, 23.987], [3.72, 5.094, 14.912], [2.536, 8.032, 19.901], [0.157, 2.618, 18.533], [5.38, 2.583, 18.557], [0.436, 9.508, 23.988], [6.836, 4.246, 23.555], [7.914, 7.94, 19.796], [6.709, 2.123, 17.099], [8.446, 0.077, 15.697], [8.607, 8.204, 17.95], [9.17, 1.092, 18.167], [8.084, 4.243, 21.97], [8.128, 9.491, 23.933], [5.363, 4.251, 22.165], [1.586, 7.756, 23.559], [0.113, 0.753, 22.171], [2.621, 0.822, 19.768], [2.834, 7.762, 21.972], [6.827, 9.841, 19.516], [1.077, 4.444, 18.658], [8.084, 0.742, 21.975], [5.363, 7.754, 22.167], [9.356, 2.531, 20.339], [4.848, 5.927, 18.182], [0.111, 7.755, 22.172], [4.248, 2.501, 22.454], [6.834, 7.746, 23.558], [8.092, 2.864, 14.824], [5.938, 8.97, 16.709], [1.584, 0.756, 23.562], [8.133, 5.99, 23.928], [9.499, 2.5, 22.456], [6.08, 7.368, 19.086], [5.687, 2.499, 23.982], [2.879, 9.507, 23.932], [3.567, 5.998, 20.082], [1.478, 2.447, 20.225], [7.951, 4.105, 19.813], [7.838, 8.719, 16.177], [8.254, 0.726, 19.876], [1.536, 9.68, 20.006], [3.735, 7.944, 18.181], [5.184, 9.372, 18.551], [2.834, 4.254, 21.969], [2.884, 6.006, 23.923], [2.881, 2.509, 23.931], [9.501, 6.0, 22.456], [6.199, 4.598, 18.984], [9.19, 9.473, 20.4], [4.055, 2.494, 20.299], [9.497, 9.502, 22.459], [6.832, 0.746, 23.559], [6.838, 2.261, 19.891], [5.69, 5.999, 23.979], [4.251, 6.002, 22.45], [8.783, 6.051, 20.098], [0.113, 4.25, 22.171], [1.26, 7.518, 18.381], [8.905, 3.864, 18.121], [1.588, 4.253, 23.557], [4.246, 9.503, 22.458], [5.686, 9.499, 23.986], [2.834, 0.76, 21.976], [2.116, 7.592, 16.678], [4.927, 0.459, 15.309], [5.464, 4.912, 13.818], [3.656, 3.209, 15.156], [3.055, 5.965, 16.686], [0.595, 7.135, 15.832], [4.322, 0.74, 18.323], [1.921, 5.526, 13.992], [6.644, 8.396, 14.388], [2.672, 1.222, 15.978], [0.444, 2.884, 10.961], [9.864, 6.076, 17.716], [7.997, 6.687, 15.799], [4.56, 7.159, 14.653], [8.49, 1.855, 16.351], [5.766, 2.388, 14.104], [9.8, 4.468, 14.478], [6.42, 6.384, 14.669], [5.617, 5.598, 16.318], [4.779, 9.208, 14.778], [2.981, 9.086, 15.717], [10.315, 2.606, 16.332]]}, "structure_after_r2SCAN": {"cell_angstrom": [10.5, 10.5, 29.0], "elements": "O O Si O O Si O O O O Si Si O Si O O Si Si Si O Si O O O Si Si O O O O Si Si O O O O Si O O O O O Si O Si Si O Si O O O O Si O O O O O O O O Si O Si Si Si O O Si O O O O O Hf O O O O O O Hf Hf Hf Hf O Hf Hf O O O O O O O Hf O Hf O O O O O O Hf O Hf Hf O O Hf O Hf O O O O O Hf Hf Hf O O Hf O O O Hf O O O Hf Hf O O Hf O O O O Hf Hf O O Ta O O O O O O O O Sr O Sr O O Ta Sr Sr Ta O Ta O O", "tags": "1001110011011110011100101001010001101000000101000011000101100111111101012112212121111221111122222121122112221122212211111111222211122122121122221111111111111111111111", "positions_angstrom": [[9.152, 6.809, 11.134], [4.109, 6.675, 7.141], [1.584, 4.051, 7.664], [9.199, 9.432, 11.821], [6.901, 5.692, 10.917], [1.614, 4.092, 10.821], [2.352, 7.379, 5.388], [8.678, 5.124, 7.281], [3.421, 2.126, 9.637], [8.803, 3.467, 9.381], [1.629, 8.667, 6.108], [8.185, 5.711, 11.832], [3.069, 7.301, 12.343], [1.771, 8.84, 9.284], [6.754, 10.52, 11.866], [1.655, 8.47, 7.734], [7.398, 9.168, 8.197], [1.698, 6.544, 12.675], [8.149, 10.438, 11.074], [2.95, 3.586, 11.613], [3.836, 0.393, 5.966], [2.869, 3.189, 7.196], [5.24, 8.486, 11.332], [0.127, 3.354, 7.5], [4.001, 7.53, 11.03], [7.943, 5.652, 5.917], [7.91, 9.407, 5.097], [0.453, 8.47, 10.139], [6.96, 10.434, 7.277], [4.694, 10.437, 10.021], [5.672, 6.67, 7.561], [6.789, 10.482, 5.656], [5.194, 10.15, 5.416], [2.102, 10.427, 9.352], [0.499, 7.659, 12.718], [5.534, 3.272, 6.322], [10.067, 8.109, 11.445], [0.074, 8.82, 5.62], [6.182, 8.06, 8.256], [6.534, 6.389, 6.229], [7.602, 4.289, 5.045], [2.514, 9.981, 5.714], [3.943, 3.288, 5.967], [4.355, 9.9, 13.043], [9.007, 8.393, 5.823], [5.156, 10.214, 11.599], [3.984, 0.674, 7.571], [2.973, 6.073, 6.135], [8.116, 2.613, 6.948], [3.692, 1.853, 5.212], [1.196, 5.477, 11.552], [1.783, 4.381, 9.25], [9.042, 3.619, 7.796], [3.614, 4.779, 5.312], [7.008, 1.477, 5.012], [4.382, 6.038, 10.554], [8.846, 6.849, 5.27], [3.036, 8.057, 9.856], [8.802, 4.164, 11.896], [8.65, 8.45, 7.421], [5.913, 5.393, 8.529], [3.554, 0.619, 9.114], [8.76, 1.471, 11.088], [9.303, 2.983, 10.843], [4.149, 2.678, 10.961], [5.642, 5.167, 10.106], [7.916, 6.12, 13.374], [5.39, 3.629, 10.508], [7.038, 2.917, 5.782], [7.886, 9.786, 9.605], [1.665, 5.462, 6.886], [4.723, 1.555, 11.954], [0.387, 6.483, 24.064], [3.913, 4.46, 18.293], [2.652, 4.557, 19.899], [8.027, 8.224, 22.056], [5.307, 1.229, 22.251], [1.626, 1.744, 18.116], [8.072, 2.972, 24.01], [4.053, 9.907, 20.374], [0.382, 2.983, 24.07], [3.749, 5.438, 14.985], [2.537, 8.497, 19.97], [0.148, 3.088, 18.615], [5.375, 3.043, 18.641], [0.38, 9.986, 24.071], [6.779, 4.724, 23.637], [7.894, 8.416, 19.876], [6.713, 2.553, 17.193], [8.474, 0.472, 15.796], [8.571, 8.618, 18.012], [9.163, 1.566, 18.259], [8.027, 4.722, 22.052], [8.071, 9.969, 24.016], [5.306, 4.729, 22.247], [1.529, 8.234, 23.642], [0.057, 1.231, 22.254], [2.605, 1.285, 19.832], [2.777, 8.24, 22.055], [6.818, 10.319, 19.557], [1.086, 4.914, 18.732], [8.027, 1.221, 22.058], [5.306, 8.232, 22.249], [9.334, 3.005, 20.426], [4.869, 6.38, 18.256], [0.054, 8.234, 22.255], [4.191, 2.98, 22.536], [6.778, 8.224, 23.64], [8.088, 3.244, 14.886], [5.952, 9.375, 16.772], [1.527, 1.234, 23.645], [8.076, 6.468, 24.01], [9.442, 2.978, 22.539], [6.062, 7.842, 19.183], [5.63, 2.977, 24.064], [2.823, 9.985, 24.015], [3.561, 6.465, 20.171], [1.459, 2.908, 20.293], [7.933, 4.576, 19.908], [7.843, 9.107, 16.221], [8.23, 1.203, 19.959], [1.531, 10.142, 20.066], [3.734, 8.392, 18.239], [5.179, 9.829, 18.603], [2.778, 4.732, 22.051], [2.828, 6.484, 24.006], [2.825, 2.987, 24.013], [9.444, 6.478, 22.538], [6.192, 5.058, 19.073], [9.157, 9.948, 20.479], [4.034, 2.954, 20.373], [9.44, 9.981, 22.542], [6.776, 1.224, 23.642], [6.818, 2.733, 19.975], [5.634, 6.478, 24.061], [4.195, 6.481, 22.533], [8.769, 6.529, 20.2], [0.056, 4.729, 22.253], [1.276, 7.958, 18.447], [8.901, 4.357, 18.234], [1.532, 4.731, 23.64], [4.19, 9.981, 22.54], [5.629, 9.977, 24.068], [2.777, 1.238, 22.058], [2.149, 7.976, 16.752], [4.974, 0.804, 15.239], [5.48, 5.244, 13.906], [3.756, 3.564, 15.274], [3.126, 6.377, 16.746], [0.658, 7.441, 15.89], [4.312, 1.198, 18.362], [1.921, 5.711, 14.049], [6.676, 8.744, 14.451], [2.75, 1.585, 16.069], [0.416, 2.996, 11.012], [9.873, 6.539, 17.836], [8.094, 7.074, 15.797], [4.606, 7.48, 14.72], [8.477, 2.267, 16.425], [5.806, 2.741, 14.056], [9.812, 4.949, 14.662], [6.466, 6.719, 14.733], [5.715, 6.012, 16.418], [4.799, 9.528, 14.811], [3.008, 9.449, 15.766], [10.27, 3.087, 16.428]]}, "run_times": ["melt and quench of 2 cells with the learned potential PET-MAD, 64 runs (166 atoms): 3,141 to 6,192 s each on 4 vCPUs (AMD EPYC).", "r²SCAN relaxation, 128 runs (166 atoms): 117 to 1,399 s each on 16 vCPUs (AMD EPYC, Intel Xeon).", "HSE06 single point, 4 runs (166 atoms): 472 to 750 s each on 16 vCPUs (AMD EPYC, Intel Xeon)."]}